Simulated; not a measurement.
{"formula": "Cs2MgTe2", "space_group": "Ibam", "property": "orbital make-up of the electronic states", "method": {"name": "r²SCAN+rVV10, with Löwdin's projections of the states", "program": "our DFT code", "known_error": "In our tests on 61 crystals, our DFT code and VASP agreed within 0.05 eV on a centre and 1 point on a share nine times in ten, but another choice of orbitals often changes a share by 10 to 60% of itself, and typically moves a centre by 0.1 eV, or by 0.3 for an early metal's d and 0.7 for a metal's p."}, "notes": ["Our DFT code projects the states on free atoms' orbitals, made orthogonal by Löwdin's method, and our own script averages over energy, so counts and shares are approximate.", "A shell's centre is the mean energy of the middle 80% of its filled states, over all its element's atoms, and its marks are the means around their 10% and 90% points. Its count includes its share of the bonds, so a formally empty shell has one too.", "Energies are from the valence-band top, and states are counted down to −17 eV. A shell may have gaps between its marks, so its centre is a mean and needn't be a level. Weight in a distant band can pull a mark far out, and the centre too.", "The shares of the highest filled and the lowest empty state are means over any states that are degenerate with them. Those within 0.3 eV can differ, since a flatter band nearby can outweigh that state.", "The empty d shell of Cs isn't projected on, so the other atoms' shares take in part of that weight.", "These states are calculated without spin–orbit coupling, which would split Cs 5p and Te 5p.", "The remaining notes are on the crystal's structure and ground state.", "The gap in r²SCAN+rVV10 is typically 20 to 30% too narrow, by our tests."], "caution": "Some of these results are doubtful; see the notes after them.", "values": {"filled_shells": {"Cs 5p": {"electrons_per_atom": 6.0, "centre_eV": -8.42, "lower_mark_eV": -8.7, "upper_mark_eV": -8.2}, "Te 5s": {"electrons_per_atom": 1.9, "centre_eV": -9.65, "lower_mark_eV": -10.1, "upper_mark_eV": -8.3}, "Te 5p": {"electrons_per_atom": 5.3, "centre_eV": -1.0, "lower_mark_eV": -2.4, "upper_mark_eV": -0.3}}, "shares_within_0.3_eV_of_the_valence_band_top_percent": {"Te 5p": 96, "the rest": 4}, "shares_within_0.3_eV_of_the_conduction_band_bottom_percent": {"Te 5s": 20, "Te 5p": 4, "the rest": 76}, "shares_of_the_highest_filled_state_percent": {"Te 5p": 98, "the rest": 2}, "shares_of_the_lowest_empty_state_percent": {"Te 5s": 25, "the rest": 75}}, "structure": {"cell": {"a": 7.98, "b": 15.29, "c": 7.247}, "sites": [["Cs", "8j", 0.1666, 0.3536, 0], ["Mg", "4a", 0, 0, 0.25], ["Te", "8j", 0.1868, 0.1018, 0]], "relaxed_in": "r²SCAN+rVV10", "starting_structure": "a calculated one, made by putting other elements into a structure from the Materials Project or the Crystallography Open Database and relaxing it with the learned potential PET-OMat"}, "ground_state": {"method": "r²SCAN+rVV10", "program": "our DFT code", "energy_above_hull_meV_per_atom": 0, "magnetic_order": "none"}, "notes_on_the_results": {"notes": ["The highest energy at which Cs 5p holds most of the states is −8.14 eV, and the next band begins 5.40 eV above that.", "The rest of the states lies in shells that aren't named, such as most elements' outer s, or in no orbital, as between the atoms. At the conduction-band bottom it is so large that the named shells are a poor description. Most metals' empty p shells aren't projected on, so their neighbours' counts and shares take in part of that weight."]}, "run_times": {"this_property": ["Our DFT code, r²SCAN+rVV10 single point with density of states (10 atoms, 4×4×4 k-mesh, 9×9×9 k-mesh for the density of states): 44 s on 16 vCPUs (Intel Xeon)."]}}